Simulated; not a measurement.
{"formula": "KEuSiS4", "space_group": "P2_1", "property": "magnetic ground state among collinear orders", "method": {"name": "r²SCAN", "program": "dft", "known_error": "On compounds whose moments are Eu's in our tests, it told rightly whether a magnet has a net moment or is an antiferromagnet in 40 of 65, gave a net moment to 25 of the 51 antiferromagnets, and gave moments to all 6 that have no magnetic order. Its competing phases and elements may have used one too. Put on one zero, their energies agreed within 0.13 meV per atom in nine of ten, but about one magnetic run in fifty ended in another state."}, "notes": ["The moments are spins alone, and a site's is that within a sphere whose radius is about 0.4 of its atom's shortest bond.", "A label such as S1 counts that element's sites, in the structure's order.", "r²SCAN puts Eu's filled 4f levels too high, which narrows the gap of a compound of divalent Eu or closes it, and its volume can be 5% too small. It also binds trivalent Eu too weakly, by about 0.6 eV for each Eu atom beyond its usual error, in our test against measurement.", "Beside the open 4f shell of trivalent Ce, Eu or Yb, the gap in r²SCAN usually opens at the 4f levels, and was 4 to 8 times too narrow in our tests on five oxides."], "caution": "Some of these results are doubtful; see the notes after them.", "structure": {"cell": {"a": 6.569, "b": 6.721, "c": 8.583, "beta": 107.27}, "sites": [["K", "2a", 0.2308, 0, 0.4341], ["Eu", "2a", 0.2665, 0.0304, 0.9449], ["Si", "2a", 0.2822, 0.482, 0.1807], ["S", "2a", 0.0856, 0.4328, 0.9378], ["S", "2a", 0.0894, 0.4787, 0.3373], ["S", "2a", 0.4833, 0.7539, 0.772], ["S", "2a", 0.4654, 0.7469, 0.2064]], "relaxed_in": "r²SCAN", "starting_structure": "a measured one from the Crystallography Open Database"}, "values": {"magnetic_order": "ferromagnetic", "kind_of_order_is_decided_in_this_method": false, "net_moment_μB_per_formula_unit": 6.0, "magnetisation_T": 0.39, "site_moments_μB": {"Eu": 6.35, "S1": -0.08, "S2": -0.06, "S3": -0.06, "S4": -0.07}, "list_of_orders": [{"order": "parallel spins", "energy_meV_per_magnetic_atom": 0}, {"order": "spins opposed in none of the Eu–Eu pairs at 4.46 Å, none at 5.14 Å, none at 6.57 Å and all at 8.12 Å", "energy_meV_per_magnetic_atom": 0.0}, {"order": "spins opposed in half of the Eu–Eu pairs at 4.46 Å, half at 5.14 Å, none at 6.57 Å and half at 8.12 Å", "energy_meV_per_magnetic_atom": 2.8}, {"order": "spins opposed in half of the Eu–Eu pairs at 4.46 Å, half at 5.14 Å, all at 6.57 Å and half at 8.12 Å", "energy_meV_per_magnetic_atom": 5.4}, {"order": "spins opposed in all of the Eu–Eu pairs at 4.46 Å, none at 5.14 Å, all at 6.57 Å and none at 8.12 Å", "energy_meV_per_magnetic_atom": 6.9}]}, "ground_state": {"method": "r²SCAN", "program": "dft", "energy_above_hull_meV_per_atom": 0}, "notes_on_the_results": {"notes": ["By their coarse meshes of k-points, the list's energies can be several meV off.", "Its Eu has a moment of about 6 μB, which marks it as trivalent, or nearly so. The real trivalent ion has no moment in its ground state, since its orbital moment, which is left out here, cancels its spin. r²SCAN also puts its one empty majority-spin 4f level at or just above the Fermi level, which closes any real gap or makes it far too narrow.", "The magnetic order is undecided, since the lowest states are too close to rank with confidence. One of them has opposed spins and no net moment, and the values are for another.", "This is the lowest state found from ten collinear starts. The list's distances and energies, per Eu, are from rougher runs with fewer k-points, on the structure relaxed from parallel spins. With the full k-points, and relaxed only where that promised a gain, the best other state lies within 0.1 meV per Eu of it. The list leaves out further states, from +5.7 up."]}}